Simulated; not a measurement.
{"formula": "CoAuSe2", "space_group": "R-3m", "property": "band gap", "method": {"name": "HSE06, without phonons or spin–orbit coupling, but for the values that name the coupling", "program": "dft", "known_error": "In our tests on eight compounds of Cr, Fe, Co or Ni without moments, HSE06's gap was always wider than the measured one, by 0.5 to 2.3 eV, about as much as it lay above plain r²SCAN's."}, "notes": ["If this gap lies between the filled and the empty d levels of Co, HSE06 may overstate it, since in pyrite it sets such levels over 1 eV farther apart than GW does (Zhang and Jiang, 2021, Front. Chem. 9, 747972).", "HSE06's band edges were sought on its k-mesh, at points where the ground state's bands lie at or near their edges, and where its own levels pointed to a narrower gap. So a place that symmetry doesn't fix is usually taken from those bands, and is only rough.", "The change that spin–orbit coupling makes to the gap is from HSE06 made self-consistent with it.", "Coordinates of k are in the reciprocal axes of the conventional cell."], "caution": "The crystal's structure or ground state is in some doubt; see the notes after the results.", "structure": {"cell": {"a": 3.539, "c": 21.808}, "sites": [["Co", "3a", 0, 0, 0], ["Au", "3b", 0, 0, 0.5], ["Se", "6c", 0, 0, 0.3885]], "relaxed_in": "r²SCAN", "starting_structure": "a calculated one from the Alexandria database"}, "values": {"band_gap_eV": 0.57, "gap_type": "indirect", "valence_top_at": "zone-boundary point k = (0, 0, 1.5)", "conduction_bottom_at": "near k = (0, 0.34, 0.87)", "least_direct_gap_eV": 2.2, "least_direct_gap_at": "near k = (0, 0.25, 1.25)", "band_gap_with_spin_orbit_eV": 0.36, "least_direct_gap_with_spin_orbit_eV": 2.18}, "ground_state": {"method": "r²SCAN", "program": "dft", "energy_above_hull_meV_per_atom": 0, "band_gap_eV": 0.0, "band_gap_with_spin_orbit_eV": 0.0, "magnetic_order": "none"}, "notes_on_the_results": {"notes": ["The structure was relaxed as a metal's, since r²SCAN leaves it no gap.", "The remaining notes are on the crystal's structure and ground state.", "The crystal's relaxation began in space group C2/m with 8 atoms in the primitive cell, and ended within 0.03 Å of the higher symmetry of space group R-3m.", "The ground state's bands, in r²SCAN, touch or overlap only slightly, and that functional can close a real gap.", "Spin–orbit coupling takes the ground state's density of states at the Fermi level from 0.05 to 0.08 per eV per atom."]}, "run_times": {"this_property": ["HSE06 single point with band energies, 2 runs (4 atoms): 9 s (49 k-points, bands at 3 k-points) and 24 s (256 k-points, bands at 4 k-points) on 16 vCPUs (Intel Xeon).", "HSE06 single point (4 atoms, 256 k-points): 11 s on 16 vCPUs (Intel Xeon).", "HSE06+SOC single point with band energies (4 atoms, 49 k-points, bands at 3 k-points): 44 s on 16 vCPUs (Intel Xeon).", "Together these used 23 vCPU-minutes."]}}